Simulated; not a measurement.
{"formula": "In4SnS4", "space_group": "Pa-3", "property": "band gap under pressure", "method": {"name": "r²SCAN+rVV10, from cells of slightly less and more volume with the shape and atoms relaxed, at 0 K", "program": "dft", "known_error": "In our tests of r²SCAN on nine mostly stiff crystals without moments, the gap's dE/d ln V was on average 1.0 eV from the measured one and its dE/dP 7 meV per GPa, though a soft crystal's error per GPa can be many times that."}, "notes": ["The slopes leave out spin–orbit coupling, which can change them.", "The remaining notes are on the crystal's structure and ground state.", "The gap in r²SCAN+rVV10 is typically 20 to 30% too narrow, by our tests."], "values": {"gap_slope_with_pressure_meV_per_GPa": 104, "gap_slope_with_log_volume_eV": -3.42, "least_direct_gap_slope_with_log_volume_eV": -3.42, "hydrostatic_bulk_modulus_GPa": 32.8}, "structure": {"cell": {"a": 12.416}, "sites": [["In", "8c", 0.2287, 0.2287, 0.2287], ["In", "24d", 0.0267, 0.5676, 0.7304], ["Sn", "8c", 0.0995, 0.0995, 0.0995], ["S", "8c", 0.4248, 0.4248, 0.4248], ["S", "24d", 0.073, 0.741, 0.176]], "relaxed_in": "r²SCAN+rVV10", "starting_structure": "a calculated one from the Materials Project"}, "ground_state": {"method": "r²SCAN+rVV10", "program": "dft", "energy_above_hull_meV_per_atom": 0, "band_gap_eV": 1.78, "band_gap_with_spin_orbit_eV": 1.73, "magnetic_order": "none"}, "notes_on_the_results": {"notes": ["With 2% less and more volume (steps of 0.02 in ln V), and the shape and atoms relaxed, the pressure changes by +0.69 and −0.62 GPa, which is a bulk modulus of 32.8 GPa.", "The r²SCAN+rVV10 gap changes by +68 meV when squeezed and by −69 meV when stretched, so dE/d ln V is −3.42 eV and dE/dP is 104.2 meV per GPa.", "The gap stays direct, so the least direct gap has nearly the same slope."]}, "run_times": {"this_property": ["r²SCAN+rVV10 relaxation in a fixed cell, 3 runs (72 atoms, 3×3×3 k-mesh): from 37 s (3 steps) to 53 s (4 steps) on 16 vCPUs (AMD EPYC), summing to 2.2 min.", "r²SCAN+rVV10 single point with band energies, 3 runs (72 atoms, 2×2×2 k-mesh, bands at 24 k-points): 53 to 64 s each on 16 vCPUs (AMD EPYC), summing to 3.0 min.", "Together these used 83 vCPU-minutes."]}}